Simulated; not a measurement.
{"property": "how strain changes a hop's barrier", "host": "rhombohedral LaAlO3", "formula": "LaAlO3", "defect": "an interstitial Ge", "symbol": "Ge_i", "method": "Plane-wave PAW DFT, in a supercell of 160 sites with one k-point away from Γ, Gaussian smearing of 0.01 eV and no symmetry, at 0 K and without vibrations, dispersion or spin–orbit coupling. The starts are the lowest form and the highest saddle of the lowest path for long-range travel that a search with elastic bands had found in r²SCAN, without strain and with an older build. r²SCAN relaxed the atoms to 0.005 eV/Å without strain, and to 0.01 at each strain of the series. The saddle, to twice those forces, came from a minimum-mode search that tested its curvature and order once but not its ends, and was mostly followed by relaxations across that mode and our own Newton steps along it. HSE06 and PBEsol each moved the atoms again, without strain. Each method has its own lattice and elastic constants, and its cutoff's middle is 570 eV in r²SCAN, 510 eV in HSE06 and 510 eV in PBEsol. Each relaxed cell was searched for lower electronic states. A strained one starts from the unstrained structure and magnetic order, so another form may come lower under strain. Dipoles come from the stress less the perfect supercell's, averaged over the defect's own symmetry. Charged formation energies have Kumagai and Oba's correction, with r²SCAN's static permittivity and its slope in the strain. Their dipoles take the band edge's own slope, in place of the program's estimated offset. A barrier is a plain difference of energies.", "known_error": "This kind missed its check against measurements. The main methods missed five measured migration volumes, all small, by 93% of their mean size on average. Only one was in a host with a gap, germanium, where r²SCAN has the right sign but over twice the size. No saddle's anisotropy was checked. A migration volume can depend on the supercell's size, mostly in oxides and Ge. In r²SCAN a larger supercell changed 13 of 77 migration volumes by over 10% and 0.5 Å³, with a median of 19% among those. Ten of them were among the 32 in oxides, and two among the five in Ge.", "definitions": "Strain and stress are positive in tension. The conventional cell's a lies along x and its b in the plane of x and y, and tensors are listed as xx, yy, zz, yz, xz and xy. The elastic dipole is minus the formation energy's slope in the strain, with the atoms' chemical potentials fixed. The relaxation volume is that energy's slope in the pressure, where 1 Å³ is 6.24 meV/GPa. It's the crystal's change of volume at a fixed number of sites. An atom's listed neighbours are only its nearest, and may leave out bonds that are over about a tenth longer. A charged defect's values depend on where its electrons go, and have the Fermi level tied to the valence band's top unless they name the conduction band. Where a strain splits either edge, dipoles and slopes take its mean. The barrier is the saddle's energy over the lowest form's, which needn't lie beside it, and leaves out the defect's formation. The migration dipole is the saddle's less the mean over the lowest form's orientations, and a positive migration volume means that pressure raises the barrier. Under biaxial strain the crystal is a film on the named plane with a free face, and under uniaxial stress a bar along the named direction with free sides, both by linear elasticity. Slopes are for the printed orientation under each equivalent plane or direction. The series takes at each sign the one that lowers the energy most, as if the defect could turn, and does so for the form and the saddle separately, so it gives the easiest copy of this hop, which needn't be enough for long-range travel. The barrier's slopes hold only while a strain splits the lowest form's orientations by less than kT.", "notes": ["This host's stress is far from linear in a strain of 1%, so its elastic constants, and the volumes and slopes that rest on them, are rough.", "In its lowest form the added Ge has taken a site of Al, and the atom between the sites is the Al that it ousted.", "Another saddle on the path lay within 0.15 eV of this one, and could become the highest under strain.", "Another form lay within 0.15 eV of the lowest, and could fall below it under strain.", "Another path's top lay within 0.15 eV of this saddle, and could come lower under strain.", "This charge needn't be the stable one at a given Fermi level.", "Without strain, one such path runs only along one line, or any equivalent one, and the search found none as low that spreads further.", "At a biaxial strain of -2% in r²SCAN, the lowest form may have changed its form, as an atom moved 0.26 Å and its energy is 164 meV higher than the stresses account for.", "The series has no value for the lowest form at a biaxial strain of -1% and a uniaxial strain of -1%, since the whole supercell distorted, so the strained host may not be stable around it.", "At a uniaxial strain of +1% in r²SCAN, the saddle may have changed its form, as its energy is 16 meV higher than the stresses account for.", "The series has no value for the saddle at a biaxial strain of -2%, since the whole supercell distorted, so the strained host may not be stable around it."], "host_crystal": {"space_group": "R-3c", "a_b_c_Å": {"r²SCAN": [5.369, 5.369, 13.111], "HSE06": [5.359, 5.359, 13.07], "PBEsol": [5.354, 5.354, 13.05]}, "volume_per_atom_Å3": {"r²SCAN": 10.91, "HSE06": 10.83, "PBEsol": 10.8}, "bulk_modulus_GPa": {"r²SCAN": 200, "HSE06": 200, "PBEsol": 195}, "elastic_constants_in_r²SCAN_GPa": {"C11": 335, "C12": 164, "C13": 95, "C14": 47, "C24": -47, "C33": 427, "C44": 114, "C56": 47, "C66": 86}, "band_gap_eV": {"r²SCAN": 4.39, "HSE06": 5.46, "PBEsol": 3.94}, "gap_under_pressure_meV_per_GPa": {"r²SCAN": -5.9, "HSE06": -9.1, "PBEsol": -7.3}}, "lowest_form": {"charge": 4, "net_spin_μB": 0, "structure_in_r²SCAN": {"point_group_within_0.1_Å": "1", "in_words": "One Ge has 6 O at 1.83 to 1.94 Å, and lies on a site of Al, which in the perfect crystal has 6 neighbours at a mean 1.90 Å. One Al lies between the sites, with 4 O at 1.75 to 1.77 Å and 2 La at 2.52 Å. The host's other largest moves are La by 0.63 Å and La by 0.63 Å.", "nearest_atoms_Å": ["Ge 0.00 -0.80 1.13", "Al 0.00 0.80 -1.13", "O -1.25 1.41 -2.18", "O 1.25 1.60 -2.05", "O 1.22 0.20 0.00", "O -1.23 -0.06 -0.18", "O -1.35 -1.62 2.04", "O 1.36 -1.39 2.20", "O -0.20 0.79 2.15", "O 0.20 -2.29 -0.03", "La 0.03 -1.28 -2.55", "La -0.04 2.85 0.34"]}, "Bader_charges_and_volumes_in_r²SCAN": "Ge +2.57 e and 5.7 Å³; Al +2.52 e and 3.1 Å³; the perfect host's Al +2.60 e and 3.0 Å³; the perfect host's La +2.14 e and 16.6 Å³; the perfect host's O -1.58 e and 11.6 Å³", "elastic_dipole_eV": {"r²SCAN": [20.1, 30.4, 31.2, 12.2, 0.2, 0.0], "HSE06": [21.0, 28.8, 32.5, 12.3, 0.4, 0.2], "PBEsol": [22.3, 27.0, 33.4, 10.6, 0.5, 0.0]}, "relaxation_volume_Å3": {"r²SCAN": 21.7, "HSE06": 21.8, "PBEsol": 22.5}, "relaxation_volume_with_the_Fermi_level_at_the_conduction_band_Å3": {"r²SCAN": 17.9, "HSE06": 16.0, "PBEsol": 17.8}}, "saddle": {"charge": 4, "net_spin_μB": 0, "structure_in_r²SCAN": {"point_group_within_0.1_Å": "1", "in_words": "One Ge lies between the sites, with 4 O at 1.76 to 1.83 Å, 2 La at 2.55 to 2.66 Å and 1 Al at 2.60 Å. The host's other largest moves are La by 0.78 Å, La by 0.59 Å, O by 0.43 Å and O by 0.40 Å.", "nearest_atoms_Å": ["Ge 0.00 0.00 0.00", "O -1.06 0.35 -1.36", "O -1.06 -1.17 0.78", "O 1.38 -0.70 0.97", "O 1.38 0.69 -0.98", "O -1.86 1.26 0.88", "La 0.42 2.06 1.44", "Al -2.58 -0.20 -0.15", "La 0.37 -2.15 -1.52"]}, "Bader_charges_and_volumes_in_r²SCAN": "Ge +2.24 e and 6.7 Å³", "elastic_dipole_eV": {"r²SCAN": [25.5, 37.7, 38.1, 12.6, 3.7, 5.1], "HSE06": [25.5, 35.2, 38.7, 12.6, 3.4, 4.6], "PBEsol": [25.9, 32.4, 38.7, 10.6, 3.5, 4.6]}, "relaxation_volume_Å3": {"r²SCAN": 26.9, "HSE06": 26.4, "PBEsol": 26.4}, "relaxation_volume_with_the_Fermi_level_at_the_conduction_band_Å3": {"r²SCAN": 23.1, "HSE06": 20.6, "PBEsol": 21.7}}, "hop": {"largest_moves_between_its_ends": "O by (0.6, -0.4, -0.2) Å", "barrier_eV": {"r²SCAN": 1.43, "HSE06": 1.49, "PBEsol": 1.16}, "migration_dipole_eV": {"r²SCAN": [0.3, 12.4, 6.8, 12.6, 3.7, 5.1], "HSE06": [0.6, 10.3, 6.2, 12.6, 3.4, 4.6], "PBEsol": [1.3, 7.7, 5.3, 10.6, 3.5, 4.6]}, "migration_volume_Å3": {"r²SCAN": 5.2, "HSE06": 4.6, "PBEsol": 3.9}, "slopes_of_the_barrier": {"meV_per_%_of_biaxial_strain": {"(0 0 1)": {"r²SCAN": -97, "HSE06": -81, "PBEsol": -65}}, "meV_per_%_of_strain_under_uniaxial_stress": {"[1 0 0]": {"r²SCAN": 154, "HSE06": 138, "PBEsol": 149}, "[1 1 0]": {"r²SCAN": -157, "HSE06": -140, "PBEsol": -128}, "[0 1 0]": {"r²SCAN": -62, "HSE06": -52, "PBEsol": -46}}}, "classical_rates_with_an_assumed_prefactor_of_1e13_per_s": {"at_400_°C": {"log10_of_hops_per_s": {"r²SCAN": 2.3, "HSE06": 1.8, "PBEsol": 4.3}, "factor_at_1_GPa_of_pressure": {"r²SCAN": 0.57, "HSE06": 0.61, "PBEsol": 0.66}, "range_of_the_methods_in_decades": 2.5}}}, "agreement_of_the_methods": "Each of the defect's volumes and slopes has 3 methods. Of the 9 that aren't close to zero, they agree on every sign, and their range is a median 11% of the largest size.", "series_in_r²SCAN": {"hydrostatic_pressure": {"volume_change_%": [-1.5, 0.0, 1.5], "pressure_GPa": [3.11, 0.0, -2.89], "lowest_form": {"mean_distance_from_Ge_to_its_6_nearest_O_Å": [1.88, 1.888, 1.897]}, "saddle": {"mean_distance_from_Ge_to_its_4_nearest_O_Å": [1.794, 1.794, 1.795]}, "barrier_eV": [1.536, 1.435, 1.34]}, "biaxial_strain_on_(0 0 1)": {"strain_%": [-2.0, -1.0, 0.0, 1.0, 2.0], "stress_GPa": [-9.87, -4.75, 0.0, 4.41, 8.51], "volume_change_per_unit_strain": 1.56, "lowest_form": {"mean_distance_from_Ge_to_its_6_nearest_O_Å": [1.872, null, 1.888, 1.897, 1.905]}, "saddle": {"mean_distance_from_Ge_to_its_4_nearest_O_Å": [null, 1.794, 1.794, 1.795, 1.796]}, "barrier_eV": [null, null, 1.435, 1.341, 1.251]}, "uniaxial_stress_along_[1 0 0]_unless_another_is_named": {"strain_%": [-1.0, 0.0, 1.0], "stress_GPa": [-2.92, 0.0, 3.09], "volume_change_per_unit_strain": 0.35, "lowest_form": {"direction": [null, null, "[0 1 0]"], "mean_distance_from_Ge_to_its_6_nearest_O_Å": [null, 1.888, 1.89]}, "saddle": {"direction": ["[1 0 0]", null, "[1 1 0]"], "mean_distance_from_Ge_to_its_4_nearest_O_Å": [1.791, 1.794, 1.792]}, "barrier_eV": [null, 1.435, 1.385]}}, "run_times": ["r²SCAN relaxation and search for lower states of the perfect supercell, in the DFT code (160 atoms): 339 s on 8 vCPUs (AMD EPYC).", "r²SCAN relaxation and search for lower states, in the DFT code (161 atoms): 221 s on 8 vCPUs (AMD EPYC 9755).", "r²SCAN relaxations and searches for lower states under strain of the perfect supercell, in the DFT code, 5 runs (160 atoms): 477 to 950 s each on 8 vCPUs (AMD EPYC).", "r²SCAN relaxations and searches for lower states under strain, in the DFT code (161 atoms): 1,849 s on 8 vCPUs (AMD EPYC 9755).", "r²SCAN saddle search and search for lower states, in the DFT code (161 atoms): 769 s on 8 vCPUs (AMD EPYC 9755).", "r²SCAN saddle searches and searches for lower states under strain, in the DFT code (161 atoms): 2,482 s on 8 vCPUs (AMD EPYC 9755).", "HSE06 relaxation and search for lower states of the perfect supercell, in the DFT code (160 atoms): 37 s on one H200.", "HSE06 relaxation and search for lower states, in the DFT code (161 atoms): 30 s on one H100.", "HSE06 saddle search and search for lower states, in the DFT code (161 atoms): 43 s on one H100.", "PBEsol relaxation and search for lower states of the perfect supercell, in the DFT code (160 atoms): 165 s on 8 vCPUs (AMD EPYC).", "PBEsol relaxation and search for lower states, in the DFT code (161 atoms): 166 s on 8 vCPUs (AMD EPYC 9755).", "PBEsol saddle search and search for lower states, in the DFT code (161 atoms): 247 s on 8 vCPUs (AMD EPYC 9755)."]}